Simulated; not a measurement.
{"material": "amorphous C₅₈Si₄₂ at 2.582 g/cm³", "family": "covalent amorphous films", "design": {"base": "Si", "second": "C", "second_percent": 58, "third": null, "third_percent": 0, "fourth": null, "fourth_percent": 0, "packing": 97}, "nominal_atomic_percent": {"C": 58.0, "Si": 42.0}, "method": "One cell of this glass, which learned potentials quenched from the melt and DFT then relaxed. One cell's values scatter about the glass's. Springs hindered gas molecules from forming while it was hot, and where there is Si they also hinder any O from bonding to C or H. The density is an input. So fast a quench leaves far more dangling bonds than a real film has, and the composition may really crystallise or unmix. VASP then calculated the cells in r²SCAN+rVV10 at one k-point, without spin. A cell counts as relaxed if no force is over 0.15 eV/Å. A learned potential proposes how the ions follow a strain or a field, and directions in which it slides are pinned. That can leave one cell's modulus a fifth too high. The moduli are Voigt's averages, an upper bound. Neighbours are counted within 0.4 Å of the sum of their covalent radii but not across four-membered rings, and their means are over the atoms other than hydrogen. The mean bond length averages each kind of bond's median, and leaves out bonds to hydrogen. The formation energy is from the elements' crystals and molecules, whose runs had their own cutoff and k-meshes, with no correction. The electrons' responses are plain r²SCAN's. The spectrum is of independent electrons on a finer mesh, with the empty bands raised by HSE06's shift. The index is at 633 nm, from ε∞ in a finite field, with that spectrum's dispersion. A defect's absorption can pull a cell's index below √ε∞.", "check_against_measurements": {"summary": "Against measurements on deposited films, at their measured densities, this method's mean error, and its root-mean-square error in a change, were: Young's modulus 15% high and 31% (9 cases, and 4 with no value); index 31% high and 76% (10 cases, and 7 with no value); dielectric constant κ 4% low and 23% (13 cases, and 1 with no value). Over amorphous materials of all sorts, they were 1% high and 2% for 50 bond lengths, and 1% high and 13% for 53 coordination numbers. The index did no better than predicting no change. No formation energy or thermal conductivity was compared.", "properties": {"Young's modulus": {"bar": "missed, with an error in a change of 31%, against a bar of 22% and 143% for predicting no change", "least_change_taken_as_resolved": "37%"}, "dielectric constant κ": {"bar": "missed, with an error in a change of 23%, against a bar of 15% and 40% for predicting no change", "least_change_taken_as_resolved": "27%"}, "mean bond length": {"bar": "missed, with an error in a change of 2.7% among films, against a bar of 2% and 22% for predicting no change", "least_change_taken_as_resolved": "4%"}, "mean coordination number": {"bar": "missed, with an error in a change of 13% (15% among films), against a bar of 10% and 69% for predicting no change", "least_change_taken_as_resolved": "17%"}}, "failed": {"refractive index": "an error in a change of 76%, against a bar of 3.5% and 18% for predicting no change"}}, "atoms_in_the_cell": {"C": 58, "Si": 42}, "density_g_per_cm3": 2.582, "youngs_modulus_gpa": 247.756, "mean_coordination": 3.76, "mean_bond_length_angstrom": 1.884, "formation_energy_ev_per_atom": 0.361, "pressure_gpa": -9.879, "static_dielectric_constant": 11.895, "refractive_index": 2.777, "bulk_modulus_gpa": 126.341, "shear_modulus_gpa": 105.593, "electronic_dielectric_constant": 7.812, "hse06_gap_between_levels_at_gamma_ev": 1.264, "failures": [], "structure_from_the_learned_potential": {"cubic_cell_side_angstrom": 10.646, "positions_angstrom": {"C": [[3.634, 6.817, 4.477], [5.265, 0.743, 5.761], [3.387, 1.586, 9.011], [6.26, 3.288, 3.012], [5.699, 10.35, 2.585], [3.951, 5.113, 7.12], [4.867, 7.861, 7.193], [2.665, 4.471, 1.642], [8.971, 6.782, 3.574], [4.07, 0.597, 5.256], [9.578, 2.031, 8.615], [5.428, 9.082, 10.365], [0.796, 9.122, 0.358], [9.995, 5.38, 0.826], [2.131, 6.775, 0.009], [0.221, 1.32, 5.876], [4.56, 10.427, 10.573], [7.51, 9.56, 8.209], [6.676, 1.639, 9.459], [3.676, 6.715, 10.414], [10.014, 5.19, 6.079], [8.133, 2.893, 0.628], [1.004, 3.579, 9.94], [8.87, 9.878, 7.591], [6.478, 0.954, 6.35], [9.554, 3.562, 3.409], [1.234, 10.592, 0.073], [8.624, 4.753, 8.681], [4.992, 3.409, 0.384], [8.055, 7.253, 6.542], [0.398, 4.354, 6.884], [2.216, 3.163, 4.609], [2.062, 6.967, 4.525], [5.509, 6.101, 1.796], [1.572, 7.597, 5.873], [1.136, 5.931, 3.816], [3.401, 4.372, 7.926], [5.731, 9.297, 3.646], [0.334, 8.609, 5.592], [7.828, 1.181, 5.917], [0.256, 0.321, 3.175], [6.877, 5.527, 1.577], [6.962, 8.949, 4.162], [8.554, 7.738, 0.282], [10.552, 7.189, 8.438], [8.82, 10.554, 0.06], [3.47, 8.756, 2.086], [0.381, 2.505, 0.529], [9.812, 9.766, 2.887], [8.228, 1.346, 4.521], [6.865, 0.252, 2.124], [2.688, 8.963, 8.611], [3.091, 10.006, 5.252], [6.188, 5.728, 4.966], [4.853, 3.371, 3.335], [7.202, 4.682, 5.424], [1.232, 7.318, 3.217], [3.102, 1.36, 2.26]], "Si": [[10.036, 1.786, 4.187], [9.376, 0.955, 7.087], [1.276, 5.107, 0.434], [1.081, 10.422, 5.012], [4.693, 6.361, 6.037], [3.025, 8.731, 6.74], [0.665, 6.227, 6.979], [6.642, 3.74, 1.264], [3.571, 2.075, 4.082], [9.685, 3.561, 1.407], [4.742, 7.762, 1.054], [4.288, 8.005, 9.076], [6.664, 8.289, 7.15], [1.864, 7.986, 1.527], [7.496, 7.202, 4.709], [8.07, 10.351, 3.436], [2.146, 4.486, 3.414], [4.096, 10.5, 1.7], [9.63, 8.345, 7.006], [10.35, 3.739, 8.527], [7.696, 3.326, 4.159], [8.076, 2.982, 9.381], [3.971, 8.628, 3.887], [2.381, 2.957, 8.511], [1.255, 8.016, 9.508], [8.313, 5.351, 6.785], [8.55, 6.406, 1.687], [1.355, 2.86, 6.257], [6.483, 0.457, 8.131], [9.679, 9.205, 0.962], [3.813, 2.997, 1.745], [1.32, 1.102, 1.614], [9.351, 6.23, 9.776], [4.893, 1.772, 9.952], [10.285, 8.17, 3.811], [4.927, 5.482, 3.569], [2.882, 10.618, 9.625], [10.019, 5.274, 4.226], [7.484, 9.134, 10.103], [7.545, 1.109, 0.581], [10.284, 1.03, 10.111], [4.252, 5.161, 0.653]]}}, "structure_relaxed_by_dft": {"cubic_cell_side_angstrom": 10.646, "positions_angstrom": {"C": [[3.618, 6.818, 4.498], [5.3, 0.662, 5.711], [3.377, 1.586, 8.997], [6.296, 3.312, 3.016], [5.692, 10.354, 2.568], [3.973, 5.103, 7.146], [4.86, 7.887, 7.185], [2.663, 4.478, 1.644], [8.973, 6.777, 3.601], [4.068, 0.592, 5.233], [9.569, 2.066, 8.608], [5.445, 9.059, 10.375], [0.804, 9.11, 0.34], [9.987, 5.389, 0.85], [2.114, 6.751, 10.639], [0.244, 1.341, 5.867], [4.563, 10.438, 10.55], [7.497, 9.552, 8.269], [6.686, 1.668, 9.459], [3.678, 6.713, 10.397], [10.009, 5.249, 6.116], [8.133, 2.887, 0.63], [0.991, 3.563, 9.956], [8.848, 9.938, 7.572], [6.493, 0.871, 6.3], [9.518, 3.549, 3.457], [1.229, 10.588, 0.051], [8.621, 4.784, 8.704], [4.989, 3.386, 0.379], [8.044, 7.293, 6.555], [0.396, 4.383, 6.892], [2.215, 3.192, 4.613], [2.05, 6.967, 4.532], [5.475, 6.068, 1.811], [1.569, 7.605, 5.878], [1.122, 5.931, 3.826], [3.397, 4.379, 7.956], [5.727, 9.274, 3.626], [0.333, 8.626, 5.599], [7.877, 1.122, 5.814], [0.269, 0.296, 3.134], [6.852, 5.5, 1.626], [6.958, 8.874, 4.075], [8.533, 7.714, 0.305], [10.522, 7.224, 8.442], [8.828, 10.538, 0.051], [3.479, 8.738, 2.078], [0.369, 2.51, 0.525], [9.829, 9.72, 2.85], [8.33, 1.019, 4.502], [6.858, 0.236, 2.088], [2.674, 8.954, 8.61], [3.109, 9.986, 5.202], [6.149, 5.8, 4.995], [4.865, 3.454, 3.35], [7.213, 4.754, 5.476], [1.233, 7.33, 3.221], [3.106, 1.355, 2.276]], "Si": [[10.031, 1.74, 4.168], [9.392, 1.007, 7.064], [1.271, 5.094, 0.442], [1.097, 10.427, 4.992], [4.668, 6.367, 6.056], [3.026, 8.737, 6.741], [0.679, 6.242, 7.006], [6.632, 3.701, 1.251], [3.591, 2.117, 4.097], [9.675, 3.562, 1.426], [4.742, 7.75, 1.055], [4.274, 8.005, 9.078], [6.661, 8.283, 7.208], [1.868, 7.969, 1.518], [7.479, 7.173, 4.726], [8.08, 10.232, 3.357], [2.143, 4.511, 3.417], [4.08, 10.504, 1.683], [9.605, 8.376, 7.019], [10.343, 3.769, 8.534], [7.683, 3.605, 4.168], [8.073, 3.012, 9.384], [3.948, 8.621, 3.893], [2.362, 2.964, 8.527], [1.249, 8.011, 9.495], [8.311, 5.387, 6.823], [8.561, 6.409, 1.738], [1.359, 2.9, 6.257], [6.63, 0.513, 8.104], [9.7, 9.195, 0.96], [3.804, 2.995, 1.746], [1.316, 1.094, 1.605], [9.346, 6.257, 9.79], [4.883, 1.747, 9.946], [10.293, 8.159, 3.821], [4.898, 5.5, 3.606], [2.873, 10.611, 9.609], [10.023, 5.29, 4.27], [7.469, 9.123, 10.135], [7.558, 1.105, 0.561], [10.278, 1.026, 10.077], [4.231, 5.151, 0.64]]}}, "run_times": ["melt and quenches on learned NEPs in LAMMPS, and an anneal on PET-MAD-S 1.6, 6 runs (100 atoms): 3,780 to 3,918 s each on 4 vCPUs (Intel Xeon).", "r²SCAN+rVV10 relaxation in VASP, 6 runs (100 atoms): 215 to 1,073 s each on 16 vCPUs (AMD EPYC, Intel Xeon).", "r²SCAN response to a field in VASP, with no result, 2 runs: 40 to 88 s each on 16 vCPUs (AMD EPYC, Intel Xeon).", "r²SCAN+rVV10 elastic constants in VASP, 6 runs (100 atoms): 512 to 1,295 s each on 16 vCPUs (AMD EPYC, Intel Xeon).", "HSE06 levels in VASP, 4 runs (100 atoms): 60 to 589 s each on 16 vCPUs (AMD EPYC, Intel Xeon).", "r²SCAN optical spectrum in VASP, 4 runs (100 atoms): 371 to 543 s each on 16 vCPUs (AMD EPYC, Intel Xeon).", "r²SCAN response to a field in VASP, 2 runs (100 atoms): 1,286 to 1,541 s each on 16 vCPUs (AMD EPYC).", "r²SCAN+rVV10 force constants in VASP, 2 runs (100 atoms): 473 to 701 s each on 16 vCPUs (AMD EPYC)."]}